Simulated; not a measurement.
{"formula": "CoI2", "space_group": "P-3m1", "property": "band gap", "method": {"name": "HSE06, without phonons or spin–orbit coupling, but for the values that name the coupling", "program": "dft", "known_error": "In our tests on 44 magnetic insulators of 3d metals, HSE06 missed the measured gap, mostly an edge of absorption, by 0.7 eV on average, and was usually too wide."}, "notes": ["Whether the gap is direct is judged in the zone of the magnetic cell, which is twice as large as the crystal's primitive cell and folds its bands.", "Excitations within a partly filled d shell can absorb light far below this gap.", "That is with the moments along c, and is only an estimate, since a magnet's band edges may be other states in the two methods.", "The remaining notes are on the crystal's structure and ground state.", "r²SCAN+U+rVV10 can choose the wrong magnetic order, or give one to a crystal that really has none."], "structure": {"cell": {"a": 4.039, "c": 6.642}, "sites": [["Co", "1a", 0, 0, 0], ["I", "2d", "1/3", "2/3", 0.2357]], "relaxed_in": "r²SCAN+U+rVV10 (U = 2.3 eV on Co)", "starting_structure": "a calculated one from the Materials Project"}, "values": {"band_gap_eV": 2.69, "gap_type": "indirect, but nearly direct", "least_direct_gap_eV": 2.71, "band_gap_with_spin_orbit_eV": 2.37, "sizes_of_the_largest_moments_within_atomic_spheres_μB": {"Co": 2.64, "I": 0.11}}, "ground_state": {"method": "r²SCAN+U+rVV10", "program": "dft", "energy_above_hull_meV_per_atom": 0, "band_gap_eV": 2.0, "band_gap_with_spin_orbit_eV": 1.68, "magnetic_order": "antiferromagnetic"}, "notes_on_the_results": {"notes": ["The gap with spin–orbit coupling is HSE06's, less the 0.32 eV that the coupling takes from the gap in r²SCAN+U+rVV10 on this structure."]}, "run_times": {"this_property": ["HSE06 single point with band energies (6 atoms, 50 k-points, bands at 5 k-points, spin-polarised): 22 s on 16 vCPUs (AMD EPYC)."]}}